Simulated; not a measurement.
{"formula": "TlPaF6", "space_group": "R-3m", "property": "effective masses", "method": {"name": "r²SCAN without spin–orbit coupling or phonons, as the bare bands' conductivity masses, averaged over each edge's carriers at 300 K", "program": "The DFT code and BoltzTraP2 26.3.1"}, "notes": ["A carrier's mass is the harmonic mean over directions.", "The distance to the next band is the least at one k-point, among the states within 0.1 eV of the edge.", "A density-of-states mass gives the effective density of states at 300 K, and can lie under the conductivity mass where a band isn't parabolic.", "Values are capped at 50 mₑ. A heavier mass is only rough, and the interpolation's noise can make it far too light.", "In reality an actinide's 5f bands are much changed by spin–orbit coupling and by correlation, which are left out, so the figures for any edge that is made of them are only a rough guide.", "Coordinates of k are in the reciprocal axes of the conventional cell.", "The remaining notes are on the crystal's structure and ground state.", "Few compounds of Pa have been made, so a missing competing phase is likelier than usual.", "Where empty 5f levels set the gap, that in r²SCAN can be far narrower than a hybrid functional's, and we haven't tested it against measurement."], "caution": "Some of these results are doubtful; see the notes after them.", "structure": {"cell": {"a": 7.968, "c": 8.156}, "sites": [["Tl", "3a", 0, 0, 0], ["Pa", "3b", 0, 0, 0.5], ["F", "18h", 0.1212, 0.8788, 0.6561]], "relaxed_in": "r²SCAN", "starting_structure": "a calculated one from the Alexandria database"}, "values": {"electron_mass_mₑ": "over 50", "electron_masses_by_direction_mₑ": {"in the ab plane": "over 50", "along c": "over 50"}, "electron_density_of_states_mass_mₑ": 37, "effective_density_of_conduction_states_at_300_K_per_cm3": 5.7e+21, "conduction_bottom_at": "near k = (0, 1, 0.23)", "distance_to_the_next_conduction_band_eV": 0.53, "hole_mass_mₑ": 0.98, "hole_masses_by_direction_mₑ": {"in the ab plane": 0.82, "along c": 1.6}, "hole_density_of_states_mass_mₑ": 1.0, "effective_density_of_valence_states_at_300_K_per_cm3": 2.5e+19, "valence_top_at": "zone-boundary point k = (0, 1, 0.5)", "distance_to_the_next_valence_band_eV": 1.56}, "ground_state": {"method": "r²SCAN", "program": "dft", "energy_above_hull_meV_per_atom": 62, "magnetic_order": "none"}, "notes_on_the_results": {"notes": ["The conduction band comes within 0.02 eV of its bottom at the zone-boundary point k = (0, 1, 0.5) too.", "Electrons, whose edge lies at a point near k = (0, 1, 0.23): 180 mₑ in the ab plane and 63 along c, with a harmonic mean of 110. Their band comes within 0.02 eV of that edge at the zone-boundary point k = (0, 1, 0.5), where the gap counts as direct. Their density-of-states mass, with all bands and valleys, is 37.4 mₑ. At the edge's own wavevector, the next band lies 0.59 eV higher. Among the states within 0.1 eV of the edge, that vertical distance falls to about 0.53 eV.", "The remaining notes are on the crystal's structure and ground state.", "The crystal lies 62 meV per atom above another structure of this formula, one from our own calculations in space group C2/m."], "on_the_method": {"known_error": "We have no test on bands as narrow as its electrons', whose masses depend strongly on the functional, and whose real carriers often hop as small polarons."}}, "run_times": {"this_property": ["r²SCAN single point with band energies, 4 runs (8 atoms, 80 k-points): from 10 s (bands at 1 k-point) to 17 s (bands at 53 k-points) on 4 vCPUs (Intel Xeon), summing to 54 s.", "r²SCAN single point with band energies, 2 runs (8 atoms, 80 k-points, bands at 320 k-points): 7 to 14 s each on 16 vCPUs (Intel Xeon).", "BoltzTraP2, band interpolation and Boltzmann transport (8 atoms, 2 bands, 167 irreducible k-points): 3 s on 4 vCPUs (AMD EPYC).", "Together these used 9.4 vCPU-minutes."]}}